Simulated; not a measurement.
{"formula": "Sr5Ga9", "space_group": "R-3m", "property": "relaxed structure and formation energy", "method": {"name": "r²SCAN", "program": "dft", "known_error": "On alloys and other crystals with few anions or none in our tests, it missed measured formation enthalpies by 0.05 eV per atom and volumes by 1.5% on average. Its competing phases and elements may have used any of our builds. Put on one zero, their energies agreed within 0.13 meV per atom in nine of ten, but about one magnetic run in fifty ended in another state."}, "notes": ["A learned potential took the relaxation's first steps, and DFT finished it. No distortion of lower symmetry was looked for, except any that an order of spins or orbitals brings, so the crystal may be unstable against one.", "The hull is built from a list of measured and predicted phases of these elements, in the same method. Most of those were relaxed by a learned potential and then loosely by DFT, which in a few left the potential's cell as it was.", "The states at the Fermi level are averaged over about 0.1 eV.", "A label such as Sr1 counts that element's sites, in the structure's order.", "The formation energy is relative to fcc Sr (ferromagnetic in r²SCAN, unlike the real metal; the moments lower that metal by about 8 meV per Sr atom) and α-Ga."], "structure": {"cell": {"a": 5.79, "c": 34.586}, "sites": [["Sr", "3a", 0, 0, 0], ["Sr", "6c", 0, 0, 0.1833], ["Sr", "6c", 0, 0, 0.2836], ["Ga", "3b", 0, 0, 0.5], ["Ga", "6c", 0, 0, 0.3764], ["Ga", "18h", 0.1604, 0.8396, 0.1004]], "relaxed_in": "r²SCAN", "before_relaxation": {"source": "a guess, made by putting other elements into another crystal's structure, and relaxing or resizing it with learned potentials", "space_group": "R-3m", "cell": {"a": 5.804, "c": 34.439}, "sites": [["Sr", "3a", 0, 0, 0], ["Sr", "6c", 0, 0, 0.1825], ["Sr", "6c", 0, 0, 0.2838], ["Ga", "3b", 0, 0, 0.5], ["Ga", "6c", 0, 0, 0.3761], ["Ga", "18h", 0.1584, 0.8416, 0.0999]]}}, "values": {"formation_energy_eV_per_atom": -0.481, "energy_above_hull_meV_per_atom": 106, "cohesive_energy_eV_per_atom": 2.95, "band_gap_eV": 0.0, "states_at_fermi_level_per_eV_per_atom": 0.31, "unenhanced_sommerfeld_coefficient_mJ_per_K2_per_mol_of_atoms": 0.73, "density_g_per_cm3": 5.29, "volume_Å3_per_atom": 23.91, "magnetic_order": "none", "dimensions_of_bonding": 3, "is_polar": false, "nearest_neighbours_Å": {"Ga–Ga": 2.64, "Sr–Ga": 3.21}, "neighbours": {"Sr1": "12 Ga (6 at 3.66 and 6 at 3.83 Å) and 6 Sr at 3.76 Å", "Sr2": "12 Ga (3 at 3.29, 6 at 3.37 and 3 at 3.39 Å) and 4 Sr (1 at 3.47 and 3 at 3.54 Å)", "Sr3": "10 Ga (1 at 3.21, 3 at 3.35 and 6 at 3.38 Å) and 4 Sr (1 at 3.47 and 3 at 3.76 Å)", "Ga1": "6 Ga at 2.87 Å and 6 Sr at 3.39 Å [icosahedron]", "Ga2": "3 Ga at 2.64 Å and 7 Sr (1 at 3.21, 3 at 3.35 and 3 at 3.66 Å)", "Ga3": "6 Ga at 2.64 to 3.00 Å and 6 Sr (5 at 3.29 to 3.38 and 1 at 3.83 Å) [icosahedron]"}, "lowest_mixture_of_other_formulas": [{"formula": "SrGa2", "space_group": "P6/mmm", "share_of_atoms": 0.881, "formation_energy_eV_per_atom": -0.602, "structure_is_from": "the Materials Project"}, {"formula": "Sr8Ga7", "space_group": "P2_13", "share_of_atoms": 0.119, "formation_energy_eV_per_atom": -0.481, "structure_is_from": "the Materials Project"}], "energy_above_that_mixture_meV_per_atom": 106}, "notes_on_the_results": {"notes": ["Another structure of this formula, one built by analogy with a form of Eu₅Ga₉, in space group Cmcm, lies 68 meV per atom below the crystal. That structure has a formation energy of −0.550 eV per atom and 24.4 Å³ per atom, and is listed with 28 atoms in its primitive cell. On its own mesh of k-points, that structure's gap is zero in r²SCAN.", "The relaxed crystal is itself among the listed phases, one built by analogy with a form of Sr₅Al₉.", "No moments survive from a start with parallel spins."]}, "run_times": {"relaxation_and_ground_state": ["The learned potential PET-MAD, first guess at the structure, which DFT may not use (14 atoms): 11 s on 4 vCPUs (Intel Xeon).", "r²SCAN single point, 3 runs (14 atoms): from 11 s (100 k-points, light settings) to 19 s (100 k-points, spin-polarised, light settings) on 4 vCPUs (Intel Xeon), summing to 48 s.", "r²SCAN single point (14 atoms, 338 k-points): 10 s on 16 vCPUs (Intel Xeon).", "r²SCAN relaxation (14 atoms, 196 k-points, 5 steps): 9 s on 16 vCPUs (AMD EPYC).", "r²SCAN single point with band energies (14 atoms, 196 k-points, bands at 94 k-points): 17 s on 16 vCPUs (Intel Xeon).", "Together these used 14 vCPU-minutes."]}}